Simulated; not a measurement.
{"step": "CHNH* → CH* + NH*", "face": "Al₃Ta(110)", "about": "Part of a network of reactions for the thermal atomic layer deposition of Al3Ta on itself. The slab was cut from the crystal at rev-vdW-DF2's lattice (a = 3.846, c = 8.550 Å), and is 8.1 Å thick, with its lowest 57% of atoms held and Al outermost. In rev-vdW-DF2 it had the lowest surface energy of 23 endings of 9 low-index faces that aren't polar, each in its smallest cell, at chemical potentials midway between those of the film's equilibria with its two neighbouring solids. In rev-vdW-DF2's tests of this slab with Cl, CO and an adatom, a finer k-mesh than the energies' moved an energy of adsorption by up to 0.01 eV (0.7%), a wider cell (where the site was the same) by 0.01 eV (0.6%), and more held layers by 0.04 eV (2.3%), where the percentages are of those energies' mean size.", "method": "Plane-wave PAW DFT in our DFT code. rev-vdW-DF2 made the structures and vibrations, from starts that learned potentials proposed, and r²SCAN+rVV10, optB88-vdW and RPBE are single points on those structures. optB88-vdW is close kin to rev-vdW-DF2, so their agreement shows little, and RPBE has no dispersion, so it binds large fragments too weakly. A star marks what is adsorbed. Each fragment is alone in its cell on a clean face, where a film that grows is crowded and rough. Energies are electronic, with no zero-point energy unless they say so. The slab is Al66Ta18, with its lowest 48 atoms held, in a cell of 1.40 nm² by 22.5 Å, with a dipole correction. Its k-mesh is 2×2 shifted for structures and 3×3 for energies, which are extrapolated from a Gaussian smearing of 0.2 eV. Each energy had a search for lower electronic states. rev-vdW-DF2's also tested for a magnet, and the other methods have spin only where it found one. Wavenumbers are with the slab held still, so by the reduced mass the stretch of a bond to one of its atoms is too low, by up to about half where that atom is much the lighter. Reactants and products are each at their lowest found, and apart, from runs that aren't among those timed here. Atoms count as bonded within 1.22 times the sum of their covalent radii plus 0.1 Å, and hollows of different stacking aren't told apart.", "search": "The learned potential PET-MAD began 18 scans and 40 guesses with the bonds half made, and refined the lowest, which it also tried at 24 other places. Another learned potential climbed from 32 copies of the lowest tops. DFT tried 2 of the lowest paths, and a lower one may exist. Moves between sites and conformers are taken to be faster than the step. One calculator jumped between all these structures, which is the likely cause of any warning on its trajectory's energy.", "known_errors": ["Against 15 barriers of small molecules on Ru, Rh, Ir and NiAl, derived from measurements (three are those of functionals that match molecular beams, one of them RPBE), the mean absolute error was 0.41 eV (46% of the mean size) in rev-vdW-DF2, 0.50 (55%) in r²SCAN+rVV10, 0.35 (39%) in optB88-vdW and 0.16 (18%) in RPBE. On average rev-vdW-DF2 put the 7 from the gas 0.56 eV (77%) too low, the 5 splittings on the surface 0.29 eV (31%) too low and the 3 recombinations 0.28 eV (22%) too high. In rev-vdW-DF2, 29 differences between them of over 0.2 eV (0.87 on average) were 58% off, and 86% had the right sign. So rev-vdW-DF2 missed our pass mark (0.2 eV and 25%, with differences under 50% off and 85% right in sign). RPBE met it. Trends between faces are barely tested. No measured case had a halogen, a precursor or a large ligand, or was on Mo or a silicide.", "A random 162 steps were searched again on PET-MAD alone, about three times as hard and from another seed. In rev-vdW-DF2 its top was over 0.1 eV lower (about 14% of a typical barrier) in 24, and that much higher in 11. Only 10 of the lower ones were converged saddles that lead to the products, and those were at most 0.5 eV lower.", "As a test of the program alone, VASP made r²SCAN+rVV10 single points on the same structures for 1099 steps of smaller fragments without spin. Its barriers differed from our DFT code's by a mean 0.004 eV (0.6% of their mean size), and by at most 0.03."], "outcome": "The top is a saddle that was converged on DFT's forces, with a negative curvature along its mode. DFT relaxations from its two sides gave the structures before and after it. Those could stop at 0.05 eV/Å, so either may be a shelf and no true minimum.", "top_above_the_reactants_eV": {"rev-vdW-DF2": 0.8, "r²SCAN+rVV10": 0.84, "optB88-vdW": 0.81, "RPBE": 1.09, "range": "0.29 eV, 33% of their mean size (0.04 eV without RPBE)"}, "reaction_energy_eV": {"rev-vdW-DF2": -0.93, "r²SCAN+rVV10": -0.99, "optB88-vdW": -0.99, "RPBE": -0.56, "range": "0.43 eV, 50% of their mean size (0.06 eV without RPBE)", "signs": "agree"}, "rates": {"about": "By transition-state theory, at kT/h over the highest in free energy of the top and the two sides, with no tunnelling, diffusion or count of equivalent paths. Where two fragments meet, a constant is per site, and is to be multiplied by both coverages. The adsorbate's atoms vibrate harmonically on a rigid slab, with imaginary modes and those under 50 cm⁻¹ raised to that, which understates the entropy of what is loosely bound.", "°C": [200, 300, 400], "forward": {"rev-vdW-DF2_zero_point_change_to_the_top_eV": -0.11, "rev-vdW-DF2_prefactor_over_the_top_at_300_°C_per_s": "3.6e+12", "log10_rate_constant_per_s": {"rev-vdW-DF2": [5.1, 6.5, 7.4], "r²SCAN+rVV10": [4.7, 6.1, 7.1], "optB88-vdW": [5.0, 6.4, 7.3], "RPBE": [2.1, 3.9, 5.3], "range": [3.0, 2.6, 2.1], "range_without_RPBE": [0.4, 0.4, 0.3]}}, "backward": {"rev-vdW-DF2_zero_point_change_to_the_top_eV": -0.03, "rev-vdW-DF2_prefactor_over_the_top_at_300_°C_per_s": "1.1e+13", "log10_rate_constant_per_s": {"rev-vdW-DF2": [-5.0, -1.8, 0.4], "r²SCAN+rVV10": [-6.2, -2.8, -0.4], "optB88-vdW": [-5.8, -2.5, -0.1], "RPBE": [-4.2, -1.1, 1.0], "range": [2.0, 1.7, 1.4], "range_without_RPBE": [1.2, 1.0, 0.8]}}}, "in_rev-vdW-DF2": {"apart": {"CHNH*": "C to 1 Al; N to 1 Al", "CH*": "C to 2 Al and 1 Ta", "NH*": "N to 2 Al and 1 Ta"}, "along_the_path": {"before": {"eV_against_the_top_on_the_structures_mesh": -0.64, "parting_C1–N3_Å": 1.44, "bonded": "C to 1 Al and 1 Ta; N to 2 Al"}, "top": {"eV_against_the_top_on_the_structures_mesh": 0.0, "parting_C1–N3_Å": 2.0, "bonded": "C to 2 Al and 1 Ta; N to 2 Al"}, "after": {"eV_against_the_top_on_the_structures_mesh": -1.23, "parting_C1–N3_Å": 3.27, "bonded": "C to 3 Al and 1 Ta; N to 3 Al"}}, "at_the_top": {"bonds_to_the_slab_Å": {"C1–Al(s)": [2.09, 2.47], "C1–Ta(s)": [2.09], "N3–Al(s)": [1.87, 1.89]}, "own_bonds_Å": {"C1–H2": 1.1, "N3–H4": 1.03}, "bader_charge_e": -2.34, "bader_charges_e": {"C1": -1.1, "H2": 0.04, "N3": -1.63, "H4": 0.35}, "work_function_eV": {"clean": 4.01, "with_it": 3.81}, "d_band_centre_of_the_bonded_atoms_when_clean_eV": 0.47, "largest_move_of_a_slab_atom_Å": 0.44, "wavenumbers_cm-1": "430i 181 344 483 489 516 587 655 841 990 3021 3371", "structure_Å": "C1 0.00 0.00 0.57; H2 -0.45 0.33 1.51; N3 0.91 -1.61 1.34; H4 0.92 -1.72 2.36; Ta(s) 0.92 0.52 -1.23; Al(s) -1.81 0.50 -1.04; Al(s) -0.56 -1.99 0.24; Al(s) 2.35 -1.68 0.12"}}, "run_times": ["a search for a fragment's poses with the learned potential PET-MAD (88 atoms): 129 s on 16 vCPUs (AMD EPYC).", "a search for a step's saddles with the learned potential PET-MAD (88 atoms): 1,331 s on 16 vCPUs (Intel Xeon).", "rev-vdW-DF2 search for a saddle and its ends in our DFT code, with the learned potential PET-MAD choosing the steps, 2 runs (88 atoms): 316 to 582 s each on 16 vCPUs (AMD EPYC).", "rev-vdW-DF2 relaxation of a slab in our DFT code (84 atoms): 35 s on 16 vCPUs (AMD EPYC).", "rev-vdW-DF2 single point on a slab in our DFT code, with a search for lower electronic states, 3 runs (84 to 88 atoms): 15 to 464 s each on 16 vCPUs (AMD EPYC, Intel Xeon).", "r²SCAN+rVV10 single point on a slab in our DFT code, with a search for lower electronic states, 2 runs (84 to 88 atoms): 89 to 284 s each on 16 vCPUs (AMD EPYC, Intel Xeon).", "optB88-vdW single point on a slab in our DFT code, with a search for lower electronic states, 2 runs (84 to 88 atoms): 43 to 133 s each on 16 vCPUs (AMD EPYC, Intel Xeon).", "RPBE single point on a slab in our DFT code, with a search for lower electronic states, 2 runs (84 to 88 atoms): 25 to 89 s each on 16 vCPUs (AMD EPYC, Intel Xeon).", "searches for saddles and their ends with a learned potential, and not DFT (88 atoms): 18 s on one shared H100.", "rev-vdW-DF2 force constants of an adsorbate by finite differences in our DFT code (88 atoms): 311 s on 16 vCPUs (AMD EPYC)."]}